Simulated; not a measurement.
{"formula": "Zn2MoO4(TeO3)", "space_group": "P2_1", "property": "relaxed structure and ground state", "method": {"name": "optB86b-vdW", "program": "VASP 6.6.1", "in_general": "The crystal is relaxed with density functional theory in VASP, a plane-wave PAW code, using optB86b-vdW, a nonlocal van der Waals functional, with spin. DFT starts from a learned potential's guess (PET-MAD or PET-OMat) where that lies near the starting structure, and from the starting structure too where the guess goes far. A few collinear magnetic orders are tried wherever a moment survives, and the relaxation keeps the starting symmetry unless such an order lowers it. All this is at 0 K, for perfectly ordered crystals, without zero-point energy, spin–orbit coupling or a Hubbard U. VASP gives the energies, forces and stresses, and our own optimiser moves the atoms and the cell, with the stress corrected for the finite cutoff."}, "values": {"volume_Å3_per_atom": 14.18, "density_g_per_cm3": 4.96, "formation_energy_eV_per_atom": -1.655, "band_gap_eV": 3.3, "least_direct_gap_eV": 3.37, "magnetic_order": "none"}, "structure": {"cell": {"a": 5.179, "b": 8.413, "c": 7.257, "beta": 99.35}, "sites": [["Zn", "2a", 0.0207, 0, 0.2598], ["Zn", "2a", 0.4489, 0.181, 0.988], ["Mo", "2a", 0.4237, 0.6725, 0.4858], ["Te", "2a", 0.0136, 0.8937, 0.8508], ["O", "2a", 0.1878, 0.3503, 0.9556], ["O", "2a", 0.2081, 0.6999, 0.8614], ["O", "2a", 0.2276, 0.5169, 0.5523], ["O", "2a", 0.2405, 0.8504, 0.452], ["O", "2a", 0.2548, 0.9907, 0.0481], ["O", "2a", 0.2838, 0.1985, 0.3438], ["O", "2a", 0.4963, 0.1134, 0.7334]], "relaxed_in": "optB86b-vdW", "starting_structure": "a measured one from the Crystallography Open Database", "before_relaxation": {"space_group": "P2_1", "cell": {"a": 5.178, "b": 8.409, "c": 7.241, "beta": 99.35}, "sites": [["Zn", "2a", 0.022, 0, 0.2605], ["Zn", "2a", 0.4488, 0.1796, 0.9894], ["Mo", "2a", 0.4222, 0.6718, 0.4842], ["Te", "2a", 0.0161, 0.8909, 0.855], ["O", "2a", 0.1885, 0.3497, 0.9567], ["O", "2a", 0.2038, 0.6986, 0.8655], ["O", "2a", 0.2233, 0.5185, 0.551], ["O", "2a", 0.2439, 0.848, 0.4499], ["O", "2a", 0.2551, 0.9883, 0.0461], ["O", "2a", 0.2916, 0.1963, 0.3427], ["O", "2a", 0.4939, 0.1125, 0.7319]]}}, "measured": ["Measured at 293 K: a = 5.178 Å, b = 8.409 Å, c = 7.241 Å and β = 99.35° (Nguyen et al., Inorganic Chemistry, 2011; COD 4325287). The relaxed volume is 0.3% larger. In the measured cell, the relaxed fractional coordinates put every atom within 0.05 Å of its measured place."], "notes_on_the_results": {"notes": ["Relaxed Zn₂MoO₄(TeO₃): space group P2_1, 22 atoms in the primitive cell, 14.18 Å³ per atom, 4.96 g/cm³", "Neighbours: Zn1 has 6 O at 2.03 to 2.18 Å [ZnO₆ octahedron, angles 74 to 107°]. Zn2 has 4 O at 1.93 to 1.99 Å [ZnO₄ tetrahedron, angles 97 to 124°]. Mo has 4 O (2 at 1.77, 1 at 1.78 and 1 at 1.81 Å) [MoO₄ tetrahedron, angles 105 to 111°]. Te has 3 O (1 at 1.91 and 2 at 1.92 Å) [TeO₃ trigonal pyramid]. O1, O2 and O5 have 1 Te at 1.91 to 1.92 Å and 2 Zn at 1.93 to 2.16 Å. O3, O4, O6 and O7 have 1 Mo at 1.77 to 1.81 Å and 1 Zn at 1.99 to 2.18 Å (Mo–O–Zn 121 to 146°). The shortest Zn–Mo distance is 3.47 Å and Zn–Zn 3.54 Å.", "Formation energy: −1.655 eV per atom, from hcp Zn (space group P6_3/mmc), bcc Mo (space group Im-3m), trigonal Te (space group P3_121) and O₂ molecules.", "Magnetism: no moments survive from a start with parallel spins.", "Band gap (optB86b-vdW): 3.30 eV, indirect, from a point near k = (0, 0.33, 0) to Γ. At their nearest, the two edges' k-points lie 0.25 Å⁻¹ apart. The least direct gap is 3.37 eV, at a point near k = (0.01, 0.2, 0). Here k is in the reciprocal axes of the conventional cell."]}, "run_times": {"this_calculation": ["The learned potential PET-MAD, first guess at the structure, which DFT may not use (22 atoms): 12 s on 4 vCPUs (AMD EPYC).", "VASP, optB86b-vdW single point, 2 runs (22 atoms): 2.7 min (20 k-points, spin-polarised, light settings) and 2.8 min (72 k-points) on 32 vCPUs.", "The learned potential PET-OMat, finite-difference Hessian to precondition DFT's relaxation (22 atoms): 13 s on 4 vCPUs (AMD EPYC).", "VASP, optB86b-vdW relaxation (22 atoms, 20 k-points, 4 steps): 4.2 min on 32 vCPUs (AMD EPYC).", "VASP, optB86b-vdW single point with band energies (22 atoms, 36 k-points, bands at 138 k-points): 7.0 min on 32 vCPUs (AMD EPYC).", "Together these used 8.9 vCPU-hours."]}}